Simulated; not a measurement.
{"formula": "Ba3TiS5", "space_group": "I4/mcm", "property": "point defect", "of": {"defect": "Ti vacancy"}, "method": {"name": "HSE06 supercell at one k-point, with the atoms held where r²SCAN+rVV10 left them after a search in PBEsol, and corrected for its size", "program": "VASP 6.6.1, with our DFT code for the band gap and the permittivities, and pydefect 0.10.1 for the correction", "known_error": "This sort of defect wasn't checked systematically, but donors' levels deeper than 0.1 eV were 0.3 eV from measured ones on average, and anion vacancies' 0.5 eV."}, "notes": ["Charges from +2 to −4 were calculated, in a supercell of 72 atoms whose images lie 11.9 Å apart. There, at one mean-value k-point, away from Γ, VASP relaxed 39 defect structures with PBEsol, and then, with r²SCAN+rVV10, the best at each charge that the defect held. A relaxation stops, often at its first step in the second functional, once it is predicted to gain under 4 meV more in the first or 8 meV in the second, and that gain is counted. One that runs out of steps may have up to 50 meV left. The size correction (after Kumagai and Oba) uses a static permittivity of 14 to 24 by axis.", "At a charge of −2 or above, the vacancy's holes can bond the anions around it in many ways. So further starting structures brought those anions together, or moved one towards the empty site. The most promising new structures, if any, were also relaxed in r²SCAN+rVV10, and count where it finds them clearly lower. A still lower one isn't ruled out.", "The remaining notes are on the crystal's structure and ground state.", "The gap in r²SCAN+rVV10 is typically 20 to 30% too narrow, by our tests."], "caution": "Some of these results are doubtful; see the notes after them.", "structure": {"cell": {"a": 8.421, "c": 13.869}, "sites": [["Ba", "4a", 0, 0, 0.25], ["Ba", "8h", 0.1612, 0.6612, 0], ["Ti", "4b", 0, 0.5, 0.25], ["S", "4c", 0, 0, 0], ["S", "16l", 0.1492, 0.6492, 0.3478]], "relaxed_in": "r²SCAN+rVV10", "starting_structure": "a measured one from the Crystallography Open Database"}, "values": {"host_band_gap_eV": 2.21, "stable_charges": [2, 0, -2, -4], "transition_levels": [{"charges": "+2/0", "above_valence_band_eV": 0.79, "below_conduction_band_eV": 1.42}, {"charges": "0/-2", "above_valence_band_eV": 1.37, "below_conduction_band_eV": 0.84}, {"charges": "-2/-4", "above_valence_band_eV": 1.76, "below_conduction_band_eV": 0.45}]}, "ground_state": {"method": "r²SCAN+rVV10", "program": "our DFT code", "energy_above_hull_meV_per_atom": 0, "magnetic_order": "none"}, "notes_on_the_results": {"notes": ["VASP then ran HSE06 on eight of the defect's structures and on the perfect cell, with the atoms held. Those are the states that were stable in r²SCAN or might become so, and the hybrid hasn't tested any other charge. The valence-band top is the perfect cell's highest level, moved by r²SCAN's step from its k-point to the true top, and the gap of 2.2 eV is HSE06's by our DFT code.", "As the Fermi level rises through the gap, the defect's charge goes from +2 to 0, then −2, then −4. (+2/0) lies 0.79 eV above the valence-band top and 1.42 eV below the conduction-band bottom. It takes more than one electron at once (negative U), and there the charge +1 lies 0.29 eV higher. (0/−2) lies 1.37 eV above the valence-band top and 0.84 eV below the conduction-band bottom. It takes more than one electron at once (negative U), and there the charge −1 lies 0.42 eV higher. (−2/−4) lies 1.76 eV above the valence-band top and 0.45 eV below the conduction-band bottom. It takes more than one electron at once (negative U), and there the charge −3 lies 0.35 eV higher.", "Counting from the valence-band top, the study from r²SCAN+rVV10's energies, in the same gap, has (+2/0) at 0.74 eV; (0/−2) at 1.24 eV; (−2/−4) at 1.66 eV.", "At a charge of −4, its 4 nearest S (at first 2.24 Å away) move about 0.15 Å outwards. At a charge of −2, its 4 nearest S (at first 2.24 Å away) move by up to 0.2 Å outwards and 0.5 Å inwards, and two S have formed a bond of 2.11 Å. At a charge of 0, its 4 nearest S (at first 2.24 Å away) move about 0.4 Å inwards, and 4 atoms have between them formed 2 S–S bonds of 2.12 Å. At a charge of +2, one S atom nearby moves 2.0 Å, into the empty site, and then has 3 S at 2.04 Å.", "At a charge of +2 it has in effect become S on Ti's site beside a vacancy of S. No barrier to that change was calculated, so a plain vacancy may persist, with other levels. Only the nearest neighbours are listed, so longer bonds may be left out."]}, "run_times": {"this_property": ["Our DFT code, r²SCAN single point, 2 runs (18 atoms): 11 s (3×3×3 k-mesh) and 15 s (75 k-points) on 4 vCPUs (AMD EPYC).", "Our DFT code, r²SCAN single point with band energies (18 atoms, 3×3×3 k-mesh, bands at 38 k-points): 11 s on 16 vCPUs (AMD EPYC).", "Our DFT code, r²SCAN single point with band energies, 2 runs (18 atoms): 17 s (75 k-points, bands at 4 k-points) and 19 s (3×3×3 k-mesh, bands at 17 k-points) on 4 vCPUs (AMD EPYC).", "Our DFT code, HSE06 single point with band energies (18 atoms, 3×3×3 k-mesh, bands at 3 k-points): 1.9 min on 16 vCPUs (AMD EPYC).", "Our DFT code, r²SCAN DFPT Γ-point phonons, permittivity and Born charges with their ground state (18 atoms, 32 k-points, further k-points of its own for the field's response): 56 s on 16 vCPUs (AMD EPYC).", "pydefect, finite-size charge corrections, 51 runs: 2 to 4 s each on 4 vCPUs, summing to 2.2 min.", "Its runs, timed or not, include those on the perfect crystal, and the semilocal search for the defect's structures."]}}